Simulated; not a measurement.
{"formula": "LaRh3Bi", "space_group": "Imma", "property": "orbital make-up of the electronic states", "method": {"name": "r²SCAN, with Löwdin's projections of the states", "program": "our DFT code", "known_error": "In our tests on 61 crystals, our DFT code and VASP agreed within 0.05 eV on a centre and 1 point on a share nine times in ten, but another choice of orbitals often changes a share by 10 to 60% of itself, and typically moves a centre by 0.1 eV, or by 0.3 for an early metal's d and 0.7 for a metal's p."}, "notes": ["Our DFT code projects the states on free atoms' orbitals, made orthogonal by Löwdin's method, and our own script averages over energy, so counts and shares are approximate.", "A shell's centre is the mean energy of the middle 80% of its filled states, over all its element's atoms, and its marks are the means around their 10% and 90% points. Its count includes its share of the bonds, so a formally empty shell has one too.", "Energies are from the Fermi level, and states are counted down to −12 eV, or −17 for La 5d, Bi 6s and Bi 6p. A shell may have gaps between its marks, so its centre is a mean and needn't be a level. Weight in a distant band can pull a mark far out, and the centre too.", "Densities of states are of both spins, and are converged to about 5%, except beside narrow peaks and in dips. Those at the Fermi level are averaged over about 0.1 eV, so beside a steep edge they take in its tail.", "The rest of the states lies in shells that aren't named, such as most elements' outer s, or in no orbital, as between the atoms. Most metals' empty p shells aren't projected on, so their neighbours' counts and shares take in part of that weight.", "The d shell of La is wide enough to take in part of the neighbours' states, so its weight in the filled states and at the Fermi level can be too high.", "The f shell of La is empty in the free atom, so its count is mixed in from other states, and its weight in the filled states and at the Fermi level depends much on the projection.", "These states are calculated without spin–orbit coupling, which would split Bi 6p."], "values": {"filled_shells": {"La 5d": {"electrons_per_atom": 2.1, "centre_eV": -2.82, "lower_mark_eV": -5.9, "upper_mark_eV": -0.9}, "La 4f": {"electrons_per_atom": 0.3, "centre_eV": -1.88, "lower_mark_eV": -3.6, "upper_mark_eV": -0.6}, "Rh 4d": {"electrons_per_atom": 8.4, "centre_eV": -2.36, "lower_mark_eV": -4.1, "upper_mark_eV": -0.8}, "Bi 6s": {"electrons_per_atom": 1.6, "centre_eV": -11.87, "lower_mark_eV": -12.3, "upper_mark_eV": -8.3}, "Bi 6p": {"electrons_per_atom": 3.2, "centre_eV": -3.85, "lower_mark_eV": -5.6, "upper_mark_eV": -1.1}}, "states_at_the_fermi_level_per_eV_per_atom": 0.44, "mean_states_per_eV_per_atom_in_ranges_from_the_fermi_level": {"−1.5 to 0 eV": 1.13, "−0.3 to 0 eV": 0.56, "0 to 0.3 eV": 0.53, "0 to 1.5 eV": 0.62}, "shares_at_the_fermi_level_percent": {"Rh 4d": 73, "Bi 6p": 9, "La 5d": 8, "La 4f": 1, "Bi 6s": 1, "the rest": 8}, "states_at_the_fermi_level_per_eV_per_atom_of_its_element": {"La 5d": 0.17, "La 4f": 0.029, "Rh 4d": 0.54, "Bi 6s": 0.025, "Bi 6p": 0.19}}, "structure": {"cell": {"a": 5.714, "b": 7.771, "c": 9.028}, "sites": [["La", "4e", 0, 0.25, 0.4865], ["Rh", "4e", 0, 0.25, 0.7837], ["Rh", "8g", 0.25, 0.0535, 0.25], ["Bi", "4a", 0, 0, 0]], "relaxed_in": "r²SCAN", "starting_structure": "a calculated one from the Alexandria database"}, "ground_state": {"method": "r²SCAN", "program": "our DFT code", "energy_above_hull_meV_per_atom": 111, "magnetic_order": "none"}, "notes_on_the_results": {"notes": ["Within 1.5 eV of the Fermi level the density of states, per eV and atom and averaged over about 0.1 eV, is highest (2.04) at −1.25 eV. Within 1.5 eV of the Fermi level it is lowest (0.39) at the upper end of that range."]}, "run_times": {"this_property": ["Our DFT code, r²SCAN single point with density of states (10 atoms, 8×8×8 k-mesh, 14×14×14 k-mesh for the density of states): 58 s on 16 vCPUs (Intel Xeon)."]}}